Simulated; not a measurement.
{"formula": "Fe2O3", "space_group": "R-3c", "property": "the elastic constants, and the bulk, shear and Young's moduli, in a hybrid", "method": {"name": "small strains in a hybrid, starting from the crystal as relaxed in B3LYP", "program": "dft", "run_in": "B3LYP", "as_run": ["The DFT code strained the relaxed crystal in B3LYP. Its stresses aren't corrected for its coarse k-mesh, since we make no such correction for a magnetic insulator."], "in_general": "The crystal is strained slightly along each independent direction, in the hybrid that relaxed it and its own magnetic order. Each cell's atoms are relaxed on a coarse k-mesh, and r²SCAN's change of stress on a fine one corrects for that, except in a magnetic or correlated insulator, or where a strain nearly closes r²SCAN's gap. The moduli are Hill's means at 0 K. The DFT code relaxes the crystal and each strained cell's atoms, and gives the stresses. Our own scripts combine them and fit the constants."}, "notes": ["The DFT code strained the relaxed crystal in B3LYP. Its stresses aren't corrected for its coarse k-mesh, since we make no such correction for a magnetic insulator."], "values": {"bulk_modulus_in_GPa": 203, "shear_modulus_in_GPa": 85, "Young's_modulus_in_GPa": 224}, "structure": {"cell": {"a": 5.061, "c": 13.902}, "sites": [["Fe", "12c", 0, 0, 0.1438], ["O", "18e", 0.3075, 0, 0.25]], "relaxed_in": "B3LYP", "starting_structure": "a measured one from the Crystallography Open Database"}, "notes_on_the_results": {"notes": ["Elastic constants in GPa (atoms relaxed under strains of about 1%, x along a and y in the plane of a and b): C₁₁ = 348, C₁₂ = 162, C₁₃ = 128, C₃₃ = 308, C₄₄ = 75.6, C₁₄ = 19.0.", "A polycrystal, by Hill's mean: bulk modulus 203 GPa, shear modulus 85.3 GPa, Young's modulus 224 GPa, Poisson's ratio 0.32."]}, "run_times": {"this_calculation": ["B3LYP relaxation in a fixed cell for the elastic constants, 5 runs (10 atoms, 4×4×4 k-mesh, spin-polarised): from 26 s (3 steps) to 86 s (5 steps) on 16 vCPUs, summing to 3.8 min."]}}